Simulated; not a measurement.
{"material": "amorphous SiO₂/largely crystalline HfO₂ with an oxide layer of 75% Ho and 25% Gd", "family": "dipole layers between amorphous silica and largely crystalline hafnia", "design": {"dopant": "Ho", "codopant": "Gd", "share": 25}, "added_cations_1e14_per_cm2": {"Gd": 1.81, "Ho": 5.44}, "method": "Learned potentials made this structure. NEP89 quenched the two films, and PET-MAD relaxed them, and then, with every mass set to 25 u, melted the middle of the stack at 5000 K, held it at 3200 K for 4.5 ps, cooled it to 1400 K in 9 ps and then to 100 K, and relaxed it. r²SCAN in VASP at 420 eV (PAW, Γ point, dipole correction) then relaxed it for up to 12 steps, towards 0.12 eV/Å. Atoms tagged 0 stayed where the potentials put them, and those tagged 2 moved as one body. A threshold shift is the vacuum step of a blank, which is the same stack with a layer of HfO₂, less this stack's. The learned potential is poor for open 4f shells, so it melted Y in place of Gd, and only the DFT relaxation tells the two apart. There Gd is trivalent, with its 4f electrons held in the core, so their levels are left out of the gap. The learned potential is poor for open 4f shells, so it melted Y in place of Ho, and only the DFT relaxation tells the two apart. There Ho is trivalent, with its 4f electrons held in the core, so their levels are left out of the gap. Our DFT code has no PAW file of Eu, Gd or Yb with 4f in the core, so VASP calculated these cells. The undoped ones are our DFT code's.", "check_against_measurements": "This method missed its check: for six elements, differences between mean shifts were 0.32 V off, where 0.25 was allowed and predicting no change gives 0.44. That supports a large change's direction, and not its size. The other quantities are unchecked. Measured with Gd alone, in other stacks: about −0.35 V from a cap of unknown dose, though +0.11 V without the gate's silicon overlayer (Caraveo-Frescas et al., Applied Physics Letters, 2012). No measured shift was compared for Ho.", "limits": "There is no silicon channel, gate metal or fixed charge, and the layer was put at the interface by hand. The potentials have no explicit long-range electrostatics. PET-MAD's energies favour large dipoles more than r²SCAN's do, so it probably exaggerates differences between layers. The slab's free faces can set its gap. The melt's height is fixed by an assumed volume for each oxide, which the added thickness mostly repeats.", "note": "This is one small glass. Its step scatters from glass to glass by 0.6 to 1.2 V, depending on the layer, so only the mean of many is a prediction. A state's shares are of its weight inside VASP's PAW spheres, and another division would give other shares.", "caution": "Some of these results are doubtful; see the notes after them.", "zero_of_the_shifts": "The blank only adds HfO₂ to HfO₂, which should shift nothing, yet its vacuum step lies 0.26 ± 0.05 V from that of the stack with no layer, for an unknown cause. So the zero of these shifts is unsure by about that much, and those from the blank were mostly more negative than the measured ones. This layer's mean shift is negative from the blank and positive from the stack with no layer, so the calculation doesn't show which way it moves a threshold.", "threshold_shift_of_all_cells_V": {"mean": -0.245, "standard_error": 0.076, "cells": 127, "mean_from_the_stack_with_no_layer": 0.015}, "r2SCAN": {"vacuum_step_hafnia_less_silica_eV": -0.977, "slab_gap_eV": 4.206, "highest_filled_state_shares": {"O": 0.9, "Si": 0.0, "Hf": 0.05, "Gd": 0.0, "Ho": 0.06}, "lowest_empty_state_shares": {"O": 0.16, "Si": 0.0, "Hf": 0.83, "Gd": 0.0, "Ho": 0.01}, "threshold_shift_V": -0.725, "largest_force_left_eV_per_angstrom": 0.221, "dopants": {"Gd": {"effective_coordination_number": 4.56, "oxygen_bond_angstrom": 2.268, "share_of_its_oxygens_on_Si": 0.62, "share_of_its_oxygens_on_Hf": 0.38}, "Ho": {"effective_coordination_number": 5.45, "oxygen_bond_angstrom": 2.279, "share_of_its_oxygens_on_Si": 0.36, "share_of_its_oxygens_on_Hf": 0.68}}, "Si_O_Si_bridges": 41, "oxygens_on_one_Si": 14, "O_O_bonds": 0}, "structure_from_the_learned_potentials": {"cell_angstrom": [10.5, 10.5, 29.0], "elements": "O O O O O Si Si Si Si O Si Si O O O O O O O O Si Si O O Si Si O O O O Si O O Si Si O O Si O O Si Si Si Si O Si O O O O O O Si Si O O O Si O O O O O Si O O O O O Si O O Hf O Hf Hf Hf Hf O O O O O O O O O O O Hf O O O O O O O O O O O O O O Hf Hf Hf O O O O O Hf Hf Hf O O O O O Hf Hf Hf Hf Hf Hf O Hf O Hf Hf O O O O O Hf Hf O O Hf O O O Gd O Ho Gd Ho Ho O Ho O O O Ho O O O O O Ho O O", "tags": "01101001111001001110010101100011110000111111101110000111000000000011100122111121112121122122212112121221121221212121121212212222112211112122211211111111111111111111", "positions_angstrom": [[1.5, 6.109, 8.621], [0.932, 0.056, 11.418], [9.459, 8.76, 12.253], [9.453, 1.032, 5.294], [0.013, 6.479, 13.003], [4.208, 8.184, 6.299], [9.647, 2.476, 6.089], [9.289, 6.108, 14.127], [0.093, 7.728, 11.888], [3.252, 9.515, 10.303], [6.383, 4.492, 11.049], [3.072, 6.487, 8.488], [7.533, 4.379, 7.99], [0.085, 2.46, 10.841], [8.498, 3.562, 5.676], [2.8, 2.696, 7.613], [2.416, 1.754, 9.949], [9.589, 5.222, 9.262], [4.377, 2.844, 16.174], [9.347, 2.106, 7.652], [7.524, 4.675, 6.404], [8.078, 4.733, 9.437], [7.769, 8.031, 7.733], [2.203, 4.252, 10.893], [6.704, 9.218, 7.763], [0.002, 6.538, 8.925], [7.944, 7.048, 13.976], [3.265, 4.152, 5.529], [8.193, 6.123, 6.019], [9.105, 8.671, 5.493], [1.69, 2.704, 11.064], [5.89, 0.623, 13.761], [9.248, 0.463, 9.796], [5.026, 10.144, 12.788], [9.963, 10.041, 5.805], [0.976, 9.902, 5.286], [5.645, 8.907, 6.578], [2.952, 1.328, 8.478], [5.387, 0.118, 11.251], [7.827, 4.809, 18.321], [5.332, 4.137, 15.868], [2.287, 9.644, 11.63], [10.025, 0.927, 11.15], [3.526, 5.196, 11.062], [7.04, 5.773, 10.217], [2.338, 2.895, 6.056], [9.016, 1.016, 12.427], [3.564, 6.453, 10.031], [6.645, 3.339, 15.263], [3.351, 7.867, 7.652], [0.69, 3.065, 5.924], [9.98, 10.101, 7.428], [4.397, 5.188, 6.167], [4.735, 10.105, 9.853], [5.809, 9.117, 9.145], [3.639, 5.828, 12.551], [5.934, 4.643, 5.964], [2.359, 10.478, 5.901], [3.961, 5.355, 7.735], [3.424, 9.337, 5.479], [2.252, 0.192, 7.533], [2.692, 1.472, 5.306], [4.458, 0.77, 8.741], [8.807, 7.499, 6.626], [10.143, 7.243, 7.489], [4.354, 6.725, 5.552], [10.431, 7.376, 10.297], [7.593, 3.487, 10.467], [4.83, 4.252, 10.699], [9.003, 0.622, 8.209], [7.481, 0.161, 7.779], [1.656, 8.209, 12.05], [4.045, 5.113, 23.285], [5.195, 3.362, 23.71], [2.222, 8.793, 19.658], [0.958, 1.783, 14.284], [2.054, 9.49, 15.913], [9.51, 0.389, 16.493], [10.445, 3.371, 23.714], [9.398, 7.415, 19.062], [0.384, 9.386, 17.095], [9.354, 2.725, 19.457], [2.753, 3.369, 23.661], [2.381, 4.777, 17.45], [5.516, 5.113, 21.896], [10.394, 5.103, 18.294], [1.496, 3.645, 15.09], [5.515, 8.614, 21.894], [10.442, 10.37, 23.709], [7.875, 8.765, 19.409], [8.0, 10.369, 23.659], [8.042, 8.618, 21.702], [5.516, 1.616, 21.891], [8.892, 10.382, 18.596], [2.751, 10.366, 23.656], [8.071, 1.866, 17.18], [6.996, 6.679, 20.05], [2.795, 1.621, 21.702], [5.797, 1.331, 18.222], [2.793, 8.62, 21.697], [1.18, 10.426, 20.06], [5.192, 10.365, 23.706], [5.19, 6.863, 23.709], [6.526, 4.588, 12.636], [5.872, 5.069, 19.136], [1.381, 10.371, 22.184], [7.654, 1.591, 19.201], [8.044, 5.117, 21.704], [10.441, 6.867, 23.71], [7.909, 10.198, 15.536], [7.999, 6.872, 23.66], [4.587, 5.263, 14.913], [6.634, 3.365, 22.184], [9.005, 5.512, 19.655], [1.384, 3.372, 22.186], [4.278, 6.542, 19.034], [6.585, 8.509, 17.964], [8.045, 1.62, 21.703], [6.815, 10.397, 20.154], [8.002, 3.369, 23.661], [2.454, 2.833, 16.774], [4.043, 8.614, 23.282], [9.294, 8.618, 23.287], [2.66, 5.138, 19.383], [6.63, 6.865, 22.185], [9.297, 5.117, 23.288], [2.749, 6.87, 23.652], [4.048, 1.615, 23.285], [2.589, 1.736, 18.461], [0.638, 1.838, 19.33], [6.632, 10.366, 22.184], [0.265, 8.62, 21.897], [1.458, 3.489, 20.103], [4.198, 3.897, 19.523], [2.459, 8.183, 17.763], [2.388, 1.125, 15.549], [9.297, 1.62, 23.288], [4.633, 8.412, 17.923], [0.267, 1.624, 21.898], [2.794, 5.115, 21.7], [1.379, 6.869, 22.181], [1.564, 6.877, 20.019], [4.224, 9.575, 16.335], [0.265, 5.119, 21.895], [5.764, 6.457, 13.507], [3.356, 10.073, 12.842], [9.252, 3.731, 16.828], [2.24, 5.681, 14.351], [4.355, 1.66, 19.725], [0.441, 7.037, 17.351], [4.016, 9.616, 19.375], [7.934, 9.458, 13.499], [9.975, 6.168, 15.612], [1.931, 2.286, 12.604], [0.342, 2.071, 17.306], [6.003, 0.997, 16.122], [5.615, 4.97, 17.199], [1.996, 7.616, 15.228], [5.723, 8.666, 13.05], [9.013, 4.547, 13.906], [6.584, 3.244, 20.078], [7.933, 2.832, 13.5], [0.387, 10.368, 14.808], [9.545, 2.134, 15.004]]}, "structure_after_r2SCAN": {"cell_angstrom": [10.5, 10.5, 29.0], "elements": "O O O O O Si Si Si Si O Si Si O O O O O O O O Si Si O O Si Si O O O O Si O O Si Si O O Si O O Si Si Si Si O Si O O O O O O Si Si O O O Si O O O O O Si O O O O O Si O O Hf O Hf Hf Hf Hf O O O O O O O O O O O Hf O O O O O O O O O O O O O O Hf Hf Hf O O O O O Hf Hf Hf O O O O O Hf Hf Hf Hf Hf Hf O Hf O Hf Hf O O O O O Hf Hf O O Hf O O O Gd O Ho Gd Ho Ho O Ho O O O Ho O O O O O Ho O O", "tags": "01101001111001001110010101100011110000111111101110000111000000000011100122111121112121122122212112121221121221212121121212212222112211112122211211111111111111111111", "positions_angstrom": [[1.5, 6.109, 8.621], [0.99, 0.114, 11.491], [9.485, 8.868, 12.183], [9.453, 1.032, 5.294], [-0.064, 6.527, 12.938], [4.208, 8.184, 6.299], [9.647, 2.476, 6.089], [9.412, 6.328, 14.239], [0.069, 7.77, 11.851], [3.256, 9.536, 10.32], [6.484, 4.387, 11.036], [3.072, 6.487, 8.488], [7.533, 4.379, 7.99], [0.177, 2.517, 11.139], [8.498, 3.562, 5.676], [2.8, 2.696, 7.613], [2.322, 1.755, 9.884], [9.642, 5.18, 9.229], [4.664, 3.023, 16.122], [9.347, 2.106, 7.652], [7.524, 4.675, 6.404], [8.136, 4.693, 9.417], [7.769, 8.031, 7.733], [2.275, 4.297, 10.837], [6.704, 9.218, 7.763], [0.005, 6.535, 8.92], [8.088, 7.292, 14.058], [3.265, 4.152, 5.529], [8.193, 6.123, 6.019], [9.105, 8.671, 5.493], [1.815, 2.746, 11.063], [5.973, 0.604, 13.705], [9.364, 0.561, 9.787], [5.086, 10.153, 12.754], [9.963, 10.041, 5.805], [0.976, 9.902, 5.286], [5.645, 8.907, 6.578], [2.952, 1.328, 8.478], [5.378, 0.164, 11.224], [8.374, 5.3, 18.179], [5.725, 4.184, 15.74], [2.309, 9.643, 11.663], [10.068, 0.947, 11.211], [3.614, 5.212, 11.068], [7.13, 5.72, 10.251], [2.338, 2.895, 6.056], [8.962, 1.02, 12.398], [3.618, 6.455, 10.014], [6.809, 3.184, 15.034], [3.351, 7.867, 7.652], [0.69, 3.065, 5.924], [9.98, 10.101, 7.428], [4.397, 5.188, 6.167], [4.736, 10.107, 9.85], [5.809, 9.115, 9.144], [3.798, 5.848, 12.541], [5.934, 4.643, 5.964], [2.359, 10.478, 5.901], [3.961, 5.355, 7.735], [3.424, 9.337, 5.479], [2.252, 0.192, 7.533], [2.692, 1.472, 5.306], [4.458, 0.77, 8.741], [8.807, 7.499, 6.626], [10.143, 7.243, 7.489], [4.354, 6.725, 5.552], [10.386, 7.387, 10.27], [7.653, 3.399, 10.367], [4.913, 4.237, 10.73], [9.003, 0.622, 8.209], [7.481, 0.161, 7.779], [1.647, 8.208, 11.999], [4.494, 5.578, 23.044], [5.644, 3.828, 23.469], [2.616, 9.252, 19.43], [1.377, 1.962, 14.144], [2.399, 9.774, 15.718], [9.844, 0.788, 16.315], [10.894, 3.837, 23.473], [9.799, 7.907, 18.869], [0.77, 9.814, 16.965], [9.789, 3.132, 19.268], [3.202, 3.835, 23.42], [2.828, 5.138, 17.076], [5.964, 5.579, 21.655], [10.99, 5.595, 18.264], [1.797, 3.843, 14.929], [5.963, 9.08, 21.652], [10.89, 10.836, 23.468], [8.221, 9.192, 19.19], [8.449, 10.835, 23.418], [8.491, 9.084, 21.461], [5.965, 2.082, 21.65], [9.218, 10.778, 18.328], [3.199, 10.832, 23.415], [8.591, 2.352, 16.997], [7.397, 7.155, 19.827], [3.243, 2.087, 21.46], [6.244, 1.717, 18.002], [3.241, 9.086, 21.456], [1.568, 10.862, 19.858], [5.641, 10.831, 23.465], [5.639, 7.329, 23.468], [6.791, 4.512, 12.595], [6.331, 5.458, 18.883], [1.829, 10.837, 21.942], [8.089, 2.011, 18.936], [8.492, 5.583, 21.463], [10.89, 7.333, 23.469], [8.228, 10.593, 15.369], [8.447, 7.337, 23.418], [5.017, 5.385, 14.852], [7.083, 3.831, 21.943], [9.499, 6.017, 19.515], [1.833, 3.837, 21.944], [4.745, 6.87, 18.614], [6.944, 8.953, 17.726], [8.494, 2.086, 21.462], [7.237, 10.84, 19.934], [8.451, 3.834, 23.42], [2.751, 3.096, 16.644], [4.492, 9.08, 23.041], [9.742, 9.084, 23.046], [3.008, 5.55, 19.061], [7.079, 7.331, 21.944], [9.745, 5.583, 23.047], [3.198, 7.336, 23.411], [4.497, 2.081, 23.044], [3.012, 2.128, 18.369], [1.066, 2.264, 19.199], [7.08, 10.832, 21.943], [0.714, 9.086, 21.656], [1.907, 3.945, 19.878], [4.59, 4.368, 19.267], [2.838, 8.567, 17.569], [2.748, 1.38, 15.475], [9.746, 2.086, 23.047], [5.003, 8.743, 17.709], [0.715, 2.09, 21.657], [3.243, 5.581, 21.458], [1.828, 7.335, 21.94], [2.061, 7.32, 19.805], [4.587, 9.851, 16.083], [0.713, 5.585, 21.654], [6.075, 6.514, 13.311], [3.41, 10.017, 12.879], [9.736, 4.184, 16.706], [2.721, 5.832, 14.579], [4.849, 2.191, 19.508], [0.78, 7.529, 17.186], [4.424, 9.967, 19.133], [7.997, 9.63, 13.445], [10.217, 6.497, 15.646], [2.4, 2.307, 12.49], [0.768, 2.466, 17.18], [6.189, 1.117, 15.942], [6.252, 4.985, 17.006], [2.183, 7.862, 15.182], [5.834, 8.698, 12.937], [9.004, 4.771, 14.35], [6.978, 3.667, 19.831], [8.277, 2.947, 13.534], [0.788, 10.588, 14.619], [9.993, 2.34, 14.795]]}, "notes_on_the_results": {"known_limit": "Where our DFT code holds a lanthanide's 4f shell in the core, it uses pslibrary's PAW files with an added f projector. That projector was set by agreement with VASP, so a repeat in VASP isn't wholly independent. "}, "run_times": ["melt and quench of 2 cells with the learned potential PET-MAD, 64 runs (164 atoms): 2,476 to 5,236 s each on 4 vCPUs (AMD EPYC, Intel Xeon).", "r²SCAN relaxation in VASP, 128 runs (164 atoms): 1,748 to 6,874 s each on 16 vCPUs (AMD EPYC, Intel Xeon).", "HSE06 single point in VASP, 4 runs (164 atoms): 1,313 to 2,103 s each on 16 vCPUs (AMD EPYC, Intel Xeon)."]}